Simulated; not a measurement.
{"formula": "Ca3SiO5", "space_group": "R3m", "property": "point defect", "of": {"defect": "Si vacancy", "site_is_one_of": [["Si", "3a", 0, 0, 0.2274], ["Si", "3a", 0, 0, 0.4492], ["Si", "3a", 0, 0, 0.6609]]}, "method": {"name": "r²SCAN supercell at one k-point, searched from several starting structures in PBEsol, corrected for its size, and set against HSE06's band edges", "program": "VASP 6.6.1, with our DFT code for the band edges and the permittivity, and pydefect 0.10.1 for the correction", "known_error": "This sort of defect wasn't checked systematically, but donors' levels deeper than 0.1 eV were 0.4 eV from measured ones on average, and anion vacancies' 0.6 eV; formation energies were 0.5 eV off for Schottky and Frenkel pairs, nearly all in halides, and a like calculation of neutral oxygen vacancies was 0.8 eV off."}, "notes": ["Charges from +2 to −4 were calculated, in a supercell of 108 atoms whose images lie 11.7 Å apart. There, at one mean-value k-point, away from Γ, VASP relaxed 25 defect structures with PBEsol, and then, with r²SCAN, the best at each charge that the defect held. A relaxation stops, often at its first step in the second functional, once it is predicted to gain under 4 meV more in the first or 8 meV in the second, and that gain is counted. One that runs out of steps may have up to 50 meV left. The size correction (after Kumagai and Oba) uses a static permittivity of 11.5 to 16.6 by axis.", "Each charge's spin was chosen at a k-point that splits degenerate levels, and in PBEsol unless another came close there, so a higher one may be the true one.", "The remaining notes are on the crystal's structure and ground state.", "The gap in r²SCAN is typically 20 to 30% too narrow, by our tests."], "caution": "Some of these results are doubtful; see the notes after them.", "structure": {"cell": {"a": 7.028, "c": 25.459}, "sites": [["Ca", "9b", 0.158, 0.842, 0], ["Ca", "9b", 0.1745, 0.8255, 0.5463], ["Ca", "9b", 0.1749, 0.8251, 0.7792], ["Si", "3a", 0, 0, 0.2274], ["Si", "3a", 0, 0, 0.4492], ["Si", "3a", 0, 0, 0.6609], ["O", "3a", 0, 0, 0.0656], ["O", "3a", 0, 0, 0.2909], ["O", "3a", 0, 0, 0.3862], ["O", "3a", 0, 0, 0.5955], ["O", "3a", 0, 0, 0.8141], ["O", "3a", 0, 0, 0.9413], ["O", "9b", 0.1256, 0.8744, 0.6833], ["O", "9b", 0.2061, 0.7939, 0.8747], ["O", "9b", 0.2084, 0.7916, 0.1393]], "relaxed_in": "r²SCAN", "starting_structure": "a calculated one from the Materials Project"}, "values": {"stable_charges": null, "transition_levels": null, "formation_energy_with_fermi_level_at_valence_band_top_eV": null, "formation_energy_with_fermi_level_in_mid_gap_eV": null}, "ground_state": {"method": "r²SCAN", "program": "our DFT code", "energy_above_hull_meV_per_atom": 60, "magnetic_order": "none"}, "notes_on_the_results": {"notes": ["The band edges are HSE06's, by our DFT code, 5.3 eV apart. Aligned by the mean electrostatic potential, HSE06's valence-band top lies 0.73 eV below r²SCAN's, and its conduction-band bottom 0.28 eV above r²SCAN's, whose gap is 4.27 eV with the supercell's settings. Unless it is said below, a deep level stays put while those edges move, so its depth changes by that edge's shift.", "The defect's levels aren't settled, since at a charge of +2, +1, 0 and −2 the whole cell rearranged. Started from the same rearrangement, the perfect supercell falls by 2.84 eV in PBEsol, so at the search's rough settings the crystal itself isn't stable.", "The study goes on without counting those runs of the defect, so none of the numbers below is settled. That leaves no calculated state at a charge of +2, +1 and 0, though one there may be stable. It may lie far lower, so any formation energy below may be far too high, and any charge beyond those that were calculated is a guess. As the Fermi level rises through the gap, the defect's charge goes from 0 to −1, then −2, then −3, then −4. (0/−1) isn't settled: at a charge of 0, a state that holds its hole may be missing. (−1/−2) lies 2.47 eV above the valence-band top and 2.82 eV below the conduction-band bottom. (−2/−3) lies 3.28 eV above the valence-band top and 2.00 eV below the conduction-band bottom. (−3/−4) lies 3.57 eV above the valence-band top and 1.71 eV below the conduction-band bottom. It isn't known whether the defect can turn positive.", "At a charge of −4, its 4 nearest O (at first 1.63 to 1.66 Å away) move by 0.3 to 0.6 Å outwards. At a charge of −3, with one unpaired electron and 81% of the atoms' spin on two O, its 4 nearest O (at first 1.63 to 1.66 Å away) move by 0.2 to 0.5 Å outwards. At a charge of −2, with two unpaired electrons and 86% of the atoms' spin on three O, its 4 nearest O (at first 1.63 to 1.66 Å away) move by 0.2 to 0.5 Å outwards. At a charge of −1, with three unpaired electrons and 72% of the atoms' spin on three O, its 4 nearest O (at first 1.63 to 1.66 Å away) move about 0.35 Å outwards.", "Formation energy, not settled: 5.20 eV with the Fermi level in mid-gap (7.86 eV or less at the valence-band top and −3.79 eV at the conduction-band bottom), under the conditions of growth that favour the defect most, with a chemical potential, counted from the element at 0 K, of −8.21 eV for Si, in equilibrium with O₂ gas at 1000 K and 1 bar, solid CaO from the Materials Project and solid Ca₂SiO₄ from the Materials Project. Under the conditions that favour it least, it costs 8.19 eV more. Where the energy is below zero, the defect would form until it had moved the Fermi level. These energies put the crystal 60 meV per atom above its competing phases of other formulas, so it is taken as level with them, which narrows the chemical potentials' range or fixes them.", "At a charge of −1 the defect can capture an electron from the conduction-band bottom, which frees 2.82 eV. Its luminescence isn't settled, since its levels aren't, so these numbers are only for information. The atoms then move, by 1.9 amu^½ Å in mass-weighted distance, and give 0.85 eV to phonons, so the emission peaks at 1.97 eV. Of that relaxation, 0.40 eV is the correction for the cell's size, mostly for the ions' polarisation beyond it. The motion and its forces are only those within the cell. By the forces that set off that motion, the phonons' mean energy is 50 meV, and so the Huang–Rhys factor is 17. That makes the band 0.48 eV wide at half its height in the cold, and 0.56 eV at 300 K. The two states' parabolas cross 1.1 eV up, which is the classical barrier to capture without light. Any error in HSE06's gap passes into these energies.", "At a charge of +1, 0 and −2 at least one starting structure didn't settle, or rearranged the whole cell, and is left out. It didn't settle on every site, so a lower one may have been missed. At a charge of −2 or above, the vacancy's holes can bond the anions around it in many ways. So further starting structures brought those anions together, or moved one towards the empty site. The most promising new structures, if any, were also relaxed in r²SCAN, and count where it finds them clearly lower. A still lower one isn't ruled out.", "These further numbers aren't settled. States at a charge of +2, +1, 0 and −2 aren't counted, since the whole cell rearranged. If they are counted, then by r²SCAN's own states, at +2, +1, 0, −1, −2, −3 and −4, (+2/0) lies 0.63 eV above the valence-band top, (0/−2) lies 2.42 eV above the valence-band top, (0/−1) lies 1.04 eV inside the conduction band and the uncounted state at a charge of +1 misses being stable by 0.17 eV. A rearranged cell's energy may include the 2.84 eV that the perfect supercell gains too. The formation energy in mid-gap is then 1.26 eV, under the conditions of growth that favour the defect most.", "The remaining notes are on the crystal's structure and ground state.", "Another structure of this formula, one from the Materials Project in space group P-1, lies 44 meV per atom below the crystal."]}, "run_times": {"this_property": ["Our DFT code, r²SCAN single point (27 atoms, 36 k-points): 14 s on 4 vCPUs (AMD EPYC).", "Our DFT code, HSE06 single point (27 atoms, 16 k-points): 39 s on 16 vCPUs (AMD EPYC).", "Our DFT code, r²SCAN single point with band energies (27 atoms, 4×4×4 k-mesh, bands at 4 k-points): 22 s on 4 vCPUs (AMD EPYC).", "Our DFT code, r²SCAN DFPT Γ-point phonons, permittivity and Born charges with their ground state (27 atoms, 36 k-points, further k-points of its own for the field's response): 64 s on 16 vCPUs (AMD EPYC).", "pydefect, finite-size charge corrections, 32 runs: 2 to 3 s each on 4 vCPUs, summing to 74 s.", "Its runs, timed or not, include those on the perfect crystal, and any on an element, but not those behind its hull of competing phases."]}}